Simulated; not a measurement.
{"formula": "ZrN", "space_group": "Fm-3m", "property": "the elastic constants, and the bulk, shear and Young's moduli", "method": {"name": "small strains, starting from the crystal as relaxed in vdW-DF2", "program": "VASP 6.6.1", "run_in": "vdW-DF2", "as_run": ["VASP strained the relaxed crystal, in vdW-DF2."], "in_general": "The cell is strained slightly along each independent direction, its atoms are relaxed, and the elastic constants are read from the stresses, in the ground state's own method and magnetic order. The moduli are Hill's means for a dense polycrystal at 0 K. They say how a perfect crystal gives at first, and nothing of when it yields or breaks. Our DFT code, VASP or ABINIT gives the forces and stresses, and our own scripts fit the constants to them. Outside our DFT code they also relax the atoms, and they correct VASP's stress for its cutoff."}, "notes": ["VASP strained the relaxed crystal, in vdW-DF2."], "structure": {"cell": {"a": 4.684}, "sites": [["Zr", "4a", 0, 0, 0], ["N", "4b", 0.5, 0.5, 0.5]], "relaxed_in": "vdW-DF2", "starting_structure": "a measured one from the Crystallography Open Database"}, "values": {"bulk_modulus_in_GPa": 220, "shear_modulus_in_GPa": 128, "Young's_modulus_in_GPa": 321}, "notes_on_the_results": {"notes": ["Elastic constants in GPa (atoms relaxed under strains of about 2%): C₁₁ = 447, C₁₂ = 107, C₄₄ = 105.", "A polycrystal, by Hill's mean: bulk modulus 220 GPa, shear modulus 128 GPa, Young's modulus 321 GPa, Poisson's ratio 0.26."]}, "run_times": {"this_calculation": ["The learned potential PET-OMat, finite-difference Hessian to precondition DFT's relaxation, 2 runs (2 atoms): 1 s each on 4 vCPUs (Intel Xeon).", "VASP, vdW-DF2 relaxation in a fixed cell for the elastic constants, 2 runs (2 atoms, 25×25×25 k-mesh, 1 step): 71 s to 1.8 min each on 16 vCPUs.", "Together these used 48 vCPU-minutes."]}}